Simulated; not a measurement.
{"formula": "Ba4Pd2PtO10", "space_group": "P2_1/c", "property": "relaxed structure and formation energy", "method": {"name": "r²SCAN", "program": "dft", "known_error": "On oxides and halides in our tests, it missed measured formation enthalpies by 0.07 eV per atom and volumes by 1% on average. Its competing phases and elements may have used any of our builds. Put on one zero, their energies agreed within 0.13 meV per atom in nine of ten, but about one magnetic run in fifty ended in another state."}, "notes": ["The values with spin–orbit coupling rest on a further run, with no atom moved. All the others leave it out.", "The hull is built from a list of measured and predicted phases of these elements, in the same method. Most of those were relaxed by a learned potential and then loosely by DFT, which in a few left the potential's cell as it was.", "In our tests the cohesive energies of 22 transition metals missed by 0.4 eV per atom on average, and a compound carries its elements' errors in proportion.", "A label such as Ba1 counts that element's sites, in the structure's order.", "The formation energy is relative to bcc Ba, fcc Pd (ferromagnetic in r²SCAN, unlike the real metal; the moments lower that metal by about 10 meV per Pd atom), fcc Pt and O₂ molecules.", "In our tests on compounds of Rh, Ir, Pd, Pt or Au with oxygen or a halogen, the gap in r²SCAN was typically 30 to 50% narrower than HSE06's, which may itself be too wide."], "values": {"formation_energy_eV_per_atom": -1.823, "energy_above_hull_meV_per_atom": 11, "cohesive_energy_eV_per_atom": 4.79, "band_gap_eV": 1.16, "gap_is_direct": true, "least_direct_gap_eV": 1.16, "density_g_per_cm3": 7.14, "volume_Å3_per_atom": 15.28, "magnetic_order": "none", "formation_energy_with_spin_orbit_eV_per_atom": -1.83, "band_gap_with_spin_orbit_eV": 1.09, "least_direct_gap_with_spin_orbit_eV": 1.09, "dimensions_of_bonding": 3, "is_polar": false, "nearest_neighbours_Å": {"Pd–O": 1.97, "Pt–O": 2.02, "Ba–O": 2.53}, "neighbours": {"Ba1": "9 O at 2.53 to 3.20 Å [1 more O at 3.42 Å]", "Ba2": "9 O at 2.62 to 3.20 Å [1 more O at 3.41 Å]", "Pd": "6 O at 1.97 to 2.14 Å [PdO₆ octahedron, angles 79 to 101°]", "Pt": "6 O (2 at 2.02, 2 at 2.03 and 2 at 2.04 Å) [PtO₆ octahedron, angles 80 to 100°]", "O1, O2 and O3": "1 Pt at 2.02 to 2.04 Å, 1 Pd at 2.04 to 2.14 Å (Pt–O–Pd 81 to 84°) and 4 Ba at 2.68 to 3.20 Å", "O4": "2 Pd at 1.97 and 2.01 Å (151° apart) and 2 Ba at 2.62 and 2.64 Å", "O5": "1 Pd at 1.97 Å and 4 Ba (1 at 2.53 and 3 at 2.92 to 3.20 Å)"}, "shortest_distances_of_other_pairs_Å": {"Pd–Pt": 2.73, "Ba–Pt": 3.41, "Ba–Pd": 3.42, "Pd–Pd": 3.85, "Ba–Ba": 3.88}, "lowest_mixture_of_other_formulas": [{"formula": "BaPdO3", "space_group": "P6_3cm", "share_of_atoms": 0.588, "formation_energy_eV_per_atom": -1.664, "structure_is_by_analogy": true}, {"formula": "Ba5Pt2O9", "space_group": "P321", "share_of_atoms": 0.314, "formation_energy_eV_per_atom": -2.183, "structure_is_from": "the Materials Project"}, {"formula": "BaPtO3", "space_group": "P6_3cm", "share_of_atoms": 0.098, "formation_energy_eV_per_atom": -1.738, "structure_is_by_analogy": true}], "energy_above_that_mixture_meV_per_atom": 11}, "structure": {"cell": {"a": 7.246, "b": 13.456, "c": 5.733, "beta": 111.71}, "sites": [["Ba", "4e", 0.0725, 0.1405, 0.5221], ["Ba", "4e", 0.4731, 0.1106, 0.2267], ["Pd", "4e", 0.2599, 0.6547, 0.6522], ["Pt", "2a", 0, 0, 0], ["O", "4e", 0.0576, 0.1484, 0.0034], ["O", "4e", 0.2165, 0.5485, 0.3835], ["O", "4e", 0.2172, 0.5298, 0.8347], ["O", "4e", 0.2523, 0.7234, 0.9592], ["O", "4e", 0.4478, 0.1517, 0.7163]], "relaxed_in": "r²SCAN", "before_relaxation": {"source": "a guess, made by putting other elements into another crystal's structure, and relaxing or resizing it with learned potentials", "space_group": "Pc", "cell": {"a": 7.185, "b": 13.671, "c": 5.772, "beta": 113.67}, "sites": [["Ba", "2a", 0, 0.1076, 0], ["Ba", "2a", 0.1276, 0.3921, 0.0495], ["Ba", "2a", 0.5408, 0.3707, 0.7625], ["Ba", "2a", 0.5846, 0.1284, 0.2873], ["Pd", "2a", 0.3241, 0.0964, 0.6603], ["Pd", "2a", 0.8017, 0.404, 0.3889], ["Pt", "2a", 0.0633, 0.2502, 0.5263], ["O", "2a", 0.0008, 0.1061, 0.5005], ["O", "2a", 0.1248, 0.3949, 0.5506], ["O", "2a", 0.2772, 0.0053, 0.8992], ["O", "2a", 0.2859, 0.2102, 0.4142], ["O", "2a", 0.2884, 0.2137, 0.863], ["O", "2a", 0.5051, 0.4138, 0.2452], ["O", "2a", 0.6207, 0.0853, 0.8054], ["O", "2a", 0.8384, 0.2854, 0.1903], ["O", "2a", 0.8404, 0.2913, 0.6384], ["O", "2a", 0.841, 0.4876, 0.1298]]}}, "notes_on_the_results": {"notes": ["DFT reaches this structure both by itself and after a learned potential has taken the relaxation's first steps. No distortion of lower symmetry was looked for, except any that an order of spins or orbitals brings, so the crystal may be unstable against one.", "The crystal's relaxation began in space group Pc with 34 atoms in the primitive cell, and ended within 0.03 Å of the higher symmetry of space group P2_1/c.", "Through its 9 O, Ba1 shares faces with 4 Ba, 1 Pd and 2 Pt, edges with 4 Ba and 2 Pd, and corners with 4 Ba, 3 Pd and 1 Pt. Through its 9 O, Ba2 shares faces with 3 Ba, 1 Pd and 1 Pt, edges with 6 Ba and 3 Pd, and corners with 4 Ba, 1 Pd and 2 Pt. Through its 6 O, Pd shares faces with 2 Ba and 1 Pt, edges with 5 Ba, and corners with 4 Ba and 2 Pd (Pd–O–Pd 151°). Through its 6 O, Pt shares faces with 6 Ba and 2 Pd, and corners with 6 Ba.", "No other structure of this formula was found to lie lower.", "No moments survive from a start with parallel spins.", "The band gap is direct, at the zone-boundary point k = (0.5, 0, 0). Here k is in the reciprocal axes of the conventional cell."]}, "run_times": {"relaxation_and_ground_state": ["The learned potential PET-MAD, first guess at the structure, which DFT may not use (34 atoms): 24 s on 4 vCPUs (AMD EPYC).", "r²SCAN single point, 2 runs (34 atoms, spin-polarised): 20 s (24 k-points) and 23 s (20 k-points) on 16 vCPUs (AMD EPYC).", "r²SCAN single point (34 atoms, 12 k-points): 21 s on 4 vCPUs (AMD EPYC).", "r²SCAN relaxation, 3 runs (34 atoms): from 21 s (24 k-points, 8 steps) to 31 s (80 k-points, 2 steps) on 16 vCPUs (AMD EPYC), summing to 78 s.", "r²SCAN single point with band energies, 2 runs (34 atoms, 24 k-points): 18 s (bands at 33 k-points) and 25 s (bands at 68 k-points) on 16 vCPUs (AMD EPYC).", "r²SCAN+SOC single point with band energies (34 atoms, 12 k-points, bands at 12 k-points): 48 s on 16 vCPUs (AMD EPYC).", "Together these used 60 vCPU-minutes."]}}